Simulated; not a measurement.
{"formula": "As2O5", "space_group": "P4_12_12", "property": "relaxed structure and ground state", "method": {"name": "revPBE", "program": "dft", "in_general": "The crystal is relaxed with density functional theory in a plane-wave PAW code, using revPBE, a GGA functional, with spin. DFT starts from a learned potential's guess (PET-MAD or PET-OMat) where that lies near the starting structure, and from the starting structure too where the guess goes far. A few collinear magnetic orders are tried wherever a moment survives, and the relaxation keeps the starting symmetry unless such an order lowers it. All this is at 0 K, for perfectly ordered crystals, without zero-point energy, spin–orbit coupling, a Hubbard U or long-range dispersion forces."}, "values": {"volume_Å3_per_atom": 13.11, "density_g_per_cm3": 4.16, "formation_energy_eV_per_atom": -0.892, "band_gap_eV": 1.34, "least_direct_gap_eV": 1.34, "magnetic_order": "none"}, "structure": {"cell": {"a": 8.803, "c": 4.736}, "sites": [["As", "4a", 0.0968, 0.0968, 0], ["As", "4a", 0.7161, 0.7161, 0], ["O", "4a", 0.4439, 0.4439, 0], ["O", "8b", 0.0254, 0.7544, 0.6716], ["O", "8b", 0.1552, 0.2647, 0.7687]], "relaxed_in": "revPBE", "starting_structure": "a measured one from the Crystallography Open Database", "before_relaxation": {"space_group": "P2_12_12_1", "cell": {"a": 4.626, "b": 8.45, "c": 8.646}, "sites": [["As", "4a", 0.116, 0.0326, 0.2836], ["As", "4a", 0.1216, 0.6525, 0.9015], ["O", "4a", 0.05, 0.0061, 0.4743], ["O", "4a", 0.0951, 0.3166, 0.5403], ["O", "4a", 0.1329, 0.1061, 0.7547], ["O", "4a", 0.1683, 0.5155, 0.3324], ["O", "4a", 0.2112, 0.2257, 0.251]]}}, "measured": ["Measured at an unlisted temperature, in space group P2_12_12_1: a = 4.626 Å, b = 8.450 Å and c = 8.646 Å (Jansen, Angewandte Chemie, 1977; COD 9012846). The relaxed volume is 8.6% larger. The relaxed crystal is more symmetric than the measured one: its cell's shape differs by strains of up to 1.4%, and its atoms are displaced by up to 0.21 Å."], "notes_on_the_results": {"notes": ["Relaxed As₂O₅: space group P4_12_12, 28 atoms in the primitive cell, 13.11 Å³ per atom, 4.16 g/cm³", "The crystal began in space group P2_12_12_1 with 28 atoms in the primitive cell, and ended within 0.03 Å of this higher symmetry.", "Neighbours: As1 has 6 O (2 at 1.83, 2 at 1.88 and 2 at 1.91 Å) [AsO₆ octahedron, angles 82 to 98°]. As2 has 4 O (2 at 1.71 and 2 at 1.74 Å) [AsO₄ tetrahedron, angles 99 to 118°]. O1 has 2 As at 1.83 Å (135° apart). O2 has 2 As at 1.74 and 1.88 Å (123° apart). O3 has 2 As at 1.71 and 1.91 Å (133° apart).", "Formation energy: −0.892 eV per atom, from grey As (space group R-3m) and O₂ molecules.", "Magnetism: no moments survive from a start with parallel spins.", "Band gap (revPBE): 1.34 eV, direct, at Γ."]}, "run_times": {"this_calculation": ["revPBE single point (28 atoms, 45 k-points, spin-polarised): 53 s on 4 vCPUs (AMD EPYC).", "revPBE relaxation, 2 runs (28 atoms): 9 s (108 k-points, 2 steps) and 13 s (45 k-points, 8 steps) on 16 vCPUs (AMD EPYC).", "revPBE relaxation (28 atoms, 24 k-points, 8 steps): 62 s on 4 vCPUs (AMD EPYC).", "revPBE single point with band energies (28 atoms, 24 k-points, bands at 52 k-points): 10 s on 16 vCPUs (AMD EPYC).", "revPBE single point with band energies (28 atoms, 24 k-points, bands at 4 k-points): 25 s on 4 vCPUs (AMD EPYC).", "Together these used 18 vCPU-minutes."]}}